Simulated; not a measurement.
{"formula": "Sc2NiRhAl4", "space_group": "Amm2", "property": "optical response and colour of a metal", "method": {"name": "r²SCAN", "program": "dft", "known_error": "In our tests on 21 metals, its reflectance near 633 nm missed the measured one by 4 percentage points in the median, but by 19 to 28 in copper, TiN and AuAl₂, and in an earlier test by 38 in VN."}, "notes": ["The spectrum is that of independent particles, without local fields or spin–orbit coupling. The free electrons' damping isn't calculated, but taken as 0.1 eV. The transitions between bands are smeared by 0.1 eV, and their lifetimes, which would smooth peaks and dips, are left out.", "A reflectance is a flat surface's at normal incidence, and the colour is that of its mirror reflection in daylight. They and ε are means over polarisations. The film is free-standing and has that mean ε, and the sunlight is AM1.5G. The sphere is far smaller than the wavelength, and a value for a range is a mean over photon energy.", "The lowest plasmon is taken as the first energy at which ε₁ rises through zero with an ε₂ under 2, or under 5 if that zero is sharp. The strongest peak of energy loss can lie far higher. Over 8 eV ε₁ often grazes zero, so the plasmon can be many eV wide, and another zero could have counted. Its energy hasn't been tested against measurement."], "values": {"unscreened_plasma_energy_of_free_electrons_eV": 3.98, "least_unscreened_plasma_energy_over_polarisations_eV": 3.18, "polarisation_of_plasmon_and_onset": "along b", "lowest_plasmon_eV": 15.81, "interband_onset_eV": null, "reflectance_percent": {"450 nm": 48, "550 nm": 51, "633 nm": 55, "650 nm": 55}, "permittivity_at_633_nm": {"ε1": -2.2, "ε2": 17}, "interband_ε2": {"0.5 eV": 57, "0.75 eV": 34, "1 eV": 28, "1.25 eV": 29, "1.5 eV": 25, "2 eV": 16, "3 eV": 12, "5 eV": 10}, "plasmonic_quality_−ε1/ε2_at_633_nm": 0.13, "colour_CIELAB": {"L*": 77, "a*": 1, "b*": 3, "C*": 3}, "sunlight_absorbed_by_an_opaque_piece_percent": 42, "daylight_through_a_10_nm_film_percent": 28, "width_of_hyperbolic_range_eV": 0.0, "absorption_of_a_small_sphere_in_water_um2_per_um3": {"400 to 700 nm": 18, "700 to 1350 nm": 5.5}, "mean_interband_ε2_from_800_to_2500_nm": 32}, "structure": {"cell": {"a": 6.826, "b": 4.045, "c": 9.512}, "sites": [["Sc", "2a", 0, 0, 0], ["Sc", "2b", 0.5, 0, 0.1347], ["Ni", "2a", 0, 0, 0.2767], ["Rh", "2b", 0.5, 0, 0.8556], ["Al", "4c", 0.1918, 0, 0.7128], ["Al", "4c", 0.2949, 0, 0.4188]], "relaxed_in": "r²SCAN", "starting_structure": "a calculated one from the Open Quantum Materials Database"}, "ground_state": {"method": "r²SCAN", "program": "dft", "energy_above_hull_meV_per_atom": 27, "magnetic_order": "none"}, "notes_on_the_results": {"notes": ["The free electrons' plasma energy is 3.98 eV (3.2 along a, 4.7 along b and 4.0 along c). The plasmon is given for light polarised along b, where the crystal conducts best. That polarisation's ε₁ first rises through zero at 2.64 eV, but with an ε₂ of 8.8 that is too damped to count as a plasmon. The lowest zero that is sharp, or has little loss, is the plasmon at 15.81 eV.", "For light polarised along b, the ε₂ of the transitions between bands is already over 1 at 0.3 eV, the lowest energy that is looked at, so no onset is given. A clear window, in which it stays under 1 just above the plasmon, is looked for only where the plasmon lies under 5 eV.", "At 633 nm, depending on the polarisation, it reflects 52% along a, 59% along b and 53% along c, a contrast of 6 points by the unrounded values.", "The absorption of a small sphere of it in water has no strong, clear peak between 0.5 and 5 eV, but rises to 51 μm² per μm³ by 5 eV. The sphere's plasmon needs ε₁ near −3.5 and a small ε₂.", "From 2.64 eV to 4.95 eV, ε₁ is negative for one polarisation and positive for another, and that is the widest of several such stretches. But to count as hyperbolic it has to be larger in size than ε₂ in both, and no such range is 0.05 eV wide. Within that stretch it comes nearest at 3.63 eV, where ε is −2.6 + 9.5i along a, 1.7 + 9.3i along b and 2.2 + 8.0i along c."]}, "run_times": {"this_property": ["r²SCAN single point with independent-particle optics (8 atoms, 540 k-points, 270-point k-mesh for the optics, 96 bands, k·p interpolation between the k-points): 2.0 min on 4 vCPUs (AMD EPYC)."]}}